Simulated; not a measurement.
{"formula": "Ni2FeAl", "space_group": "I4/mmm", "property": "orbital make-up of the electronic states", "method": {"name": "r²SCAN, with Löwdin's projections of the states", "program": "our DFT code", "known_error": "In our tests on 61 crystals, our DFT code and VASP agreed within 0.05 eV on a centre and 1 point on a share nine times in ten, but another choice of orbitals often changes a share by 10 to 60% of itself, and typically moves a centre by 0.1 eV, or by 0.3 for an early metal's d and 0.7 for a metal's p."}, "notes": ["Our DFT code projects the states on free atoms' orbitals, made orthogonal by Löwdin's method, and our own script averages over energy, so counts and shares are approximate.", "A shell's centre is the mean energy of the middle 80% of its filled states, over all its element's atoms, and its marks are the means around their 10% and 90% points. Its count includes its share of the bonds, so a formally empty shell has one too.", "Energies are from the Fermi level, and states are counted down to −12 eV, or −17 for Al 3p. A shell may have gaps between its marks, so its centre is a mean and needn't be a level. Weight in a distant band can pull a mark far out, and the centre too.", "Densities of states are of both spins, and are converged to about 5%, except beside narrow peaks and in dips. Those at the Fermi level are averaged over about 0.1 eV, so beside a steep edge they take in its tail.", "The rest of the states lies in shells that aren't named, such as most elements' outer s, or in no orbital, as between the atoms. Most metals' empty p shells aren't projected on, so their neighbours' counts and shares take in part of that weight.", "The remaining notes are on the crystal's structure and ground state.", "r²SCAN puts the magnetic metals Cr, Fe and Co too low in energy beside many of their compounds, so one that has been made can seem unstable, most of all where that element is among its competing phases.", "r²SCAN can give a metal moments that are too large, or that the real one lacks, and can choose the wrong order."], "caution": "The crystal's structure or ground state is in some doubt; see the notes after the results.", "values": {"filled_shells": {"Ni 3d": {"electrons_per_atom": 8.9, "centre_eV": -2.53, "lower_mark_eV": -4.3, "upper_mark_eV": -1.2}, "Fe 3d": {"electrons_per_atom": 6.6, "centre_eV": -3.66, "lower_mark_eV": -5.4, "upper_mark_eV": -1.4}, "Al 3p": {"electrons_per_atom": 2.8, "centre_eV": -4.16, "lower_mark_eV": -7.2, "upper_mark_eV": -1.1}}, "states_at_the_fermi_level_per_eV_per_atom": 1.02, "mean_states_per_eV_per_atom_in_ranges_from_the_fermi_level": {"−1.5 to 0 eV": 0.53, "−0.3 to 0 eV": 0.73, "0 to 0.3 eV": 0.83, "0 to 1.5 eV": 0.75}, "shares_at_the_fermi_level_percent": {"Ni 3d": 53, "Fe 3d": 32, "Al 3p": 8, "the rest": 7}, "states_at_the_fermi_level_per_eV_per_atom_of_its_element": {"Ni 3d": 1.09, "Fe 3d": 1.29, "Al 3p": 0.34}}, "structure": {"cell": {"a": 3.884, "c": 6.16}, "sites": [["Ni", "4d", 0, 0.5, 0.25], ["Fe", "2a", 0, 0, 0], ["Al", "2b", 0, 0, 0.5]], "relaxed_in": "r²SCAN", "starting_structure": "a calculated one from the Alexandria database"}, "ground_state": {"method": "r²SCAN", "program": "our DFT code", "energy_above_hull_meV_per_atom": 48, "magnetic_order": "ferromagnetic"}, "notes_on_the_results": {"notes": ["Within 1.5 eV of the Fermi level the density of states, per eV and atom and averaged over about 0.1 eV, is highest (1.17) at the lower end of that range. Within 1.5 eV of the Fermi level it is lowest (0.28) at −1.15 eV.", "The remaining notes are on the crystal's structure and ground state.", "The crystal's relaxation moved far from the starting structure."]}, "run_times": {"this_property": ["Our DFT code, r²SCAN single point with density of states (4 atoms, 12×12×12 k-mesh, 21×21×21 k-mesh for the density of states, spin-polarised): 12 s on 16 vCPUs (AMD EPYC)."]}}